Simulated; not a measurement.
{"formula": "Na3Li3Sc2F12", "space_group": "Ia-3d", "property": "refractive index and optical absorption", "method": {"name": "r²SCAN by independent particles, moved to HSE06's gap, without excitons, local fields, phonons or spin–orbit coupling", "program": "dft", "known_error": "In our tests on 54 crystals with direct gaps over 1.2 eV, it missed the refractive index measured below the gap by 3% on average, while Abbe numbers were about a quarter too high, and absorption near the edge was often only half the measured."}, "notes": ["The onsets rest on HSE06's gap, which is too narrow in such halides, and leave out excitons, which lower a real edge and so take back part of that error. In our tests on five, that gap lay from 1.5 eV under the measured edge of absorption to 0.3 above it.", "Coordinates of k are in the reciprocal axes of the conventional cell.", "The remaining notes are on the crystal's structure and ground state.", "The gap of a halide in r²SCAN is typically 25 to 35% too narrow, by our tests."], "structure": {"cell": {"a": 12.483}, "sites": [["Na", "24c", 0.125, 0, 0.25], ["Li", "24d", 0.375, 0, 0.25], ["Sc", "16a", 0, 0, 0], ["F", "96h", 0.0304, 0.0525, 0.6496]], "relaxed_in": "r²SCAN", "starting_structure": "a measured one from the Crystallography Open Database"}, "values": {"refractive_index_at_long_wavelengths": 1.4, "electronic_permittivity": 1.96, "refractive_index_at_589_nm": 1.41, "abbe_number": 89, "onset_of_direct_absorption_at_1_per_μm_eV": 9.52, "onset_above_band_gap_eV": 0.11, "onset_of_direct_absorption_at_10_per_μm_eV": 9.63, "direct_absorption_at_589_nm_per_μm": 0, "efficiency_of_an_ideal_solar_cell_0.5_μm_thick_by_direct_absorption_percent": 0.0}, "ground_state": {"method": "r²SCAN", "program": "dft", "energy_above_hull_meV_per_atom": 0, "magnetic_order": "none"}, "notes_on_the_results": {"notes": ["Every transition is moved up by 1.63 eV, which makes the least direct gap 9.52 eV, as in HSE06. The band gap in HSE06 is 9.41 eV, and without phonons nothing is absorbed between the two.", "The transition across r²SCAN's least direct gap, at a point near k = (0.83, 0, 0), is weak: its Kane energy 2|p|²/m is 0.20 eV, as a mean over polarisations. Several states lie at each end, and the Kane energy is summed over those at one end. The first transition at that point whose mean Kane energy is 1 eV or more lies 0.28 eV higher.", "Up to 17 eV, the mean ε₂, smoothed by 0.1 eV, has peaks of 2.1 at 10.0 eV and 3.4 at 12.1 eV."]}, "run_times": {"this_property": ["HSE06 single point with band energies (80 atoms, 2×2×2 k-mesh, bands at 2 k-points): 1.8 min on 32 vCPUs (Intel Xeon).", "r²SCAN single point with independent-particle optics (80 atoms, 3×3×3 k-mesh, 585 bands, k·p interpolation between the k-points): 40 s on 16 vCPUs (AMD EPYC).", "r²SCAN single point with independent-particle optics (80 atoms, 3×3×3 k-mesh, 1 k-point for the optics, 217 empty bands): 22 s on 16 vCPUs (AMD EPYC).", "Together these used 74 vCPU-minutes."]}}